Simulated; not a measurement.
{"formula": "SrIrPt", "space_group": "Imma", "property": "magnetic ordering temperature, exchange couplings and magnons", "method": {"name": "r²SCAN linear response, with a classical Monte Carlo", "program": "The DFT code and UppASD 6.0.2"}, "notes": ["The spins are turned slightly, with all the electrons free to relax, and the energy is mapped on E = −Σ J e·e over pairs of unit vectors, so a positive J favours parallel spins.", "The Curie–Weiss temperature is much rougher than an ordering temperature, and can have the wrong sign where couplings compete.", "A coupling's neighbours are the number of such pairs that an atom of its first site has, on average.", "The values leave out spin–orbit coupling."], "caution": "Some of these results are doubtful; see the notes after them.", "values": {"curie_temperature_K": null, "mean_field_temperature_K": 43, "curie_weiss_temperature_K": 43, "model_keeps_the_order": true, "magnon_bandwidth_meV": 270, "mean_spins_with_what_they_induce_μB": {"Ir": 0.14}, "chief_couplings": [{"pair": "Ir–Ir", "distance_Å": 2.68, "neighbours": 2, "J_meV": 3.19}, {"pair": "Ir–Ir", "distance_Å": 4.8, "neighbours": 4, "J_meV": 0.37}, {"pair": "Ir–Ir", "distance_Å": 5.37, "neighbours": 2, "J_meV": 0.77}, {"pair": "Ir–Ir", "distance_Å": 5.5, "neighbours": 4, "J_meV": -0.15}, {"pair": "Ir–Ir", "distance_Å": 5.5, "neighbours": 4, "J_meV": 0.13}, {"pair": "Ir–Ir", "distance_Å": 7.2, "neighbours": 8, "J_meV": 0.14}, {"pair": "Ir–Ir", "distance_Å": 8.05, "neighbours": 2, "J_meV": 0.44}]}, "structure": {"cell": {"a": 5.369, "b": 5.525, "c": 7.844}, "sites": [["Sr", "4e", 0, 0.25, 0.6229], ["Ir", "4c", 0.25, 0.25, 0.25], ["Pt", "4a", 0, 0, 0]], "relaxed_in": "r²SCAN", "starting_structure": "a calculated one from the Alexandria database"}, "ground_state": {"method": "r²SCAN", "program": "dft", "energy_above_hull_meV_per_atom": 23, "magnetic_order": "ferromagnetic", "kind_of_order_is_decided_in_this_method": false}, "notes_on_the_results": {"notes": ["No d or f shell in it has a moment of over 0.25 μB, so the model takes the atoms with the largest moments for its spins. Such moments needn't act as rigid spins, so its temperatures may be far off.", "In this calculation it is a metal.", "All of one atom's couplings add up to: Ir +11.2 meV. The model fades them out between 12 and 24 Å, and each sum is of the faded ones, though the chief couplings are given whole.", "In the model this order is stable against every small turn, so no spiral, canting or other order lies lower. But the DFT code, with all the couplings that its k-mesh gives and none faded out, warned that the order is unstable. So it is doubtful that the order holds, though the model keeps it.", "In a classical Monte Carlo (UppASD) it orders at 26 K, against 43 K in mean field. In two directions or three the order has next to no stiffness against a slow twist, since its couplings are weak there, or cancel. The Monte Carlo's figure then rests on what little holds the order together, and on the shape of the sample that was simulated, so it isn't given as a value. Whether and where the real crystal orders would also depend on quantum fluctuations and on the anisotropy, which is left out.", "The magnons are from linear spin-wave theory without anisotropy, and the stiffness D of ħω = Dq² is 137 meV Å², the geometric mean of three principal values that run from 16 to 1200. That is an exchange stiffness A of 0.13 pJ/m. But the long waves depend too much on distant couplings for that to be given as a value. The higher magnons would be broadened by the electrons' spin flips. The model holds these small moments at a fixed size, so its magnons may be far off.", "The response is on a k-mesh of 729 points, with a smearing of 0.1 eV.", "A metal's distant couplings converge slowly. In our test on 142 metals of up to 16 atoms, by the force theorem, a k-mesh 1.5 times as fine, with the couplings faded out by 36 Å, changed the mean-field temperature by a median 1%. It changed those stiffnesses and magnon speeds that we would give as values by a median 3%, and one in ten by over 14%, and it reversed the order's stability against small turns in 9 of the metals.", "The remaining notes are on the crystal's structure and ground state.", "The magnetic order is undecided, since the lowest states are too close to rank with confidence. DFT often gives a metal weak moments that the real one lacks, so this one's may not be real.", "The moments vanish in a run with spin–orbit coupling, so the magnetic order that is given may exist only without it."]}, "run_times": {"this_property": ["r²SCAN single point (6 atoms, 5×5×5 k-mesh, spin-polarised, light settings): 9 s on 4 vCPUs (AMD EPYC).", "r²SCAN single point with exchange couplings (6 atoms, 9×9×9 k-mesh, spin-polarised): 11 min on 8 vCPUs (Intel Xeon).", "UppASD, classical Heisenberg Monte Carlo temperature scan with the model's ground state and spin waves (2 spins and 994 couplings per cell, supercells of some thousands of spins): 7.5 min on 2 vCPUs (AMD EPYC).", "Together these used 1.7 vCPU-hours."]}}